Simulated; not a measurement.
{"series": "the reactions of one bond (at Zn56–O105, one of the stack's own Zn–O bonds) in a stack of amorphous SiO₂ on amorphous InGaZnO₄, by the reagent", "what_changes": "the reagent", "about": "These values are gathered from the members' own records, and the series may have further members that aren't given here. A pair of members is compared in the methods that have both. The methods disagree on it if two put it in opposite orders, each by more than any stated margin, and it's otherwise too close to tell if one is within that margin. Signs are counted likewise. A percentage is null where the mean size is within the margin. Agreement between methods doesn't show that they're right.", "quantities": [{"quantity": "the barrier from the start, in eV", "methods_and_checks": ["Plane-wave PAW DFT, with waves that fade out about a cutoff of 510 eV and end at 561, the one k-point (¼, ¼, ¼) and 0.01 eV of Gaussian smearing. A learned potential proposed each route, and r²SCAN and HSE06 each relaxed its ends and its elastic band, unless a member's note says otherwise. The other hybrids are single points on HSE06's path, and the other functionals on r²SCAN's. Each member has its own lowest route, so the partner atoms can differ, as well as what the series changes. A route has a start and an end. Each is this route's own local minimum, with the reactants or the products side by side, and their lowest form can lie well under it. Against 10 measured activation energies of H₂'s reaction with dangling bonds and of the H's loss, with zero-point terms, HSE06 was 0.35 eV off on average (16% of their size). That missed our marks, but beat predicting no change between like cases. The others' mean misses were: HISS 0.36 eV (17%), r²SCAN 0.39 eV (18%). At the Si and Ge of a channel, its barriers counted from H₂ in the gas were on average 0.33 eV too low (21%), and its energies to free an H atom 0.48 eV too high (18%). Some of the measured barriers count from H₂ dissolved in the oxide, which could move that first error by 0.1 eV (6%) either way. Those are all in Si, SiGe, SiC or SiO₂, and no other material's, passivant's or step's energy was checked."], "members": [{"member": "HCl", "note": "The step is Zn–O + HCl → Zn–Cl + H–O.", "HSE06": 2.56, "HISS": 2.6, "r²SCAN": 2.57, "r²SCAN+rVV10": 2.52, "RPBE": 2.97}, {"member": "HF", "note": "The step is Zn–O + HF → Zn–F + H–O. In HSE06 the program warned that an end may lie above its minimum, which would make the barrier from it too low.", "HSE06": 1.3, "HISS": 1.25, "r²SCAN": 1.16, "r²SCAN+rVV10": 1.12, "RPBE": 1.58}, {"member": "H₂", "note": "The step is Zn–O + H₂ → Zn–H + H–O. In HSE06 no part of the molecule ends on the bond's own Zn56. The two paths differ in whether Zn56–H246 changes, so some of the functionals' spread may come from that.", "HSE06": 2.44, "HISS": 2.52, "r²SCAN": 2.43, "r²SCAN+rVV10": 2.4, "RPBE": 2.63}, {"member": "H₂O", "note": "The step is Zn–O + H₂O → Zn–OH + H–O. In HSE06 and r²SCAN no part of the molecule ends on the bond's own Zn56. The two paths differ in whether Zn56–O105 changes, so some of the functionals' spread may come from that.", "HSE06": 2.12, "HISS": 2.08, "r²SCAN": 1.99, "r²SCAN+rVV10": 1.93, "RPBE": 2.54}], "agreement": {"margin": 0.05, "all methods": {"on_each_member's_sign": {"agree": 4, "disagree": 0}, "on_each_pair's_order": {"agree": 6, "disagree": 0}}, "HISS against HSE06": {"on_each_member's_sign": {"agree": 4, "disagree": 0}, "on_each_pair's_order": {"agree": 6, "disagree": 0}, "mean_difference": 0.0075, "mean_absolute_difference_as_percent_of_the_mean_size": 2.5, "mean_absolute_difference_in_changes_between_members_as_percent_of_their_mean_size": 11.5}, "r²SCAN against HSE06": {"on_each_member's_sign": {"agree": 4, "disagree": 0}, "on_each_pair's_order": {"agree": 6, "disagree": 0}, "mean_difference": -0.0675, "mean_absolute_difference_as_percent_of_the_mean_size": 3.4, "mean_absolute_difference_in_changes_between_members_as_percent_of_their_mean_size": 13.9}, "r²SCAN+rVV10 against HSE06": {"on_each_member's_sign": {"agree": 4, "disagree": 0}, "on_each_pair's_order": {"agree": 6, "disagree": 0}, "mean_difference": -0.113, "mean_absolute_difference_as_percent_of_the_mean_size": 5.3, "mean_absolute_difference_in_changes_between_members_as_percent_of_their_mean_size": 14.4}, "RPBE against HSE06": {"on_each_member's_sign": {"agree": 4, "disagree": 0}, "on_each_pair's_order": {"agree": 6, "disagree": 0}, "mean_difference": 0.325, "mean_absolute_difference_as_percent_of_the_mean_size": 15.4, "mean_absolute_difference_in_changes_between_members_as_percent_of_their_mean_size": 20.0}}}, {"quantity": "the reverse barrier, in eV", "methods_and_checks": ["Plane-wave PAW DFT, with waves that fade out about a cutoff of 510 eV and end at 561, the one k-point (¼, ¼, ¼) and 0.01 eV of Gaussian smearing. A learned potential proposed each route, and r²SCAN and HSE06 each relaxed its ends and its elastic band, unless a member's note says otherwise. The other hybrids are single points on HSE06's path, and the other functionals on r²SCAN's. Each member has its own lowest route, so the partner atoms can differ, as well as what the series changes. A route has a start and an end. Each is this route's own local minimum, with the reactants or the products side by side, and their lowest form can lie well under it. Against 10 measured activation energies of H₂'s reaction with dangling bonds and of the H's loss, with zero-point terms, HSE06 was 0.35 eV off on average (16% of their size). That missed our marks, but beat predicting no change between like cases. The others' mean misses were: HISS 0.36 eV (17%), r²SCAN 0.39 eV (18%). At the Si and Ge of a channel, its barriers counted from H₂ in the gas were on average 0.33 eV too low (21%), and its energies to free an H atom 0.48 eV too high (18%). Some of the measured barriers count from H₂ dissolved in the oxide, which could move that first error by 0.1 eV (6%) either way. Those are all in Si, SiGe, SiC or SiO₂, and no other material's, passivant's or step's energy was checked."], "members": [{"member": "HCl", "note": "The step is Zn–O + HCl → Zn–Cl + H–O.", "HSE06": 0.34, "HISS": 0.44, "r²SCAN": 0.36, "r²SCAN+rVV10": 0.38, "RPBE": 0.15}, {"member": "HF", "note": "The step is Zn–O + HF → Zn–F + H–O. In HSE06 the program warned that an end may lie above its minimum, which would make the barrier from it too low.", "HSE06": 0.09, "HISS": 0.16, "r²SCAN": 0.09, "r²SCAN+rVV10": 0.09, "RPBE": 0.0}, {"member": "H₂", "note": "The step is Zn–O + H₂ → Zn–H + H–O. In HSE06 no part of the molecule ends on the bond's own Zn56. The two paths differ in whether Zn56–H246 changes, so some of the functionals' spread may come from that.", "HSE06": 0.38, "HISS": 0.48, "r²SCAN": 0.32, "r²SCAN+rVV10": 0.31, "RPBE": 0.22}, {"member": "H₂O", "note": "The step is Zn–O + H₂O → Zn–OH + H–O. In HSE06 and r²SCAN no part of the molecule ends on the bond's own Zn56. The two paths differ in whether Zn56–O105 changes, so some of the functionals' spread may come from that.", "HSE06": 0.28, "HISS": 0.32, "r²SCAN": 0.27, "r²SCAN+rVV10": 0.27, "RPBE": 0.18}], "agreement": {"margin": 0.05, "all methods": {"on_each_member's_sign": {"agree": 3, "disagree": 0, "too_close_to_tell": 1}, "on_each_pair's_order": {"agree": 3, "disagree": 1, "too_close_to_tell": 2}}, "HISS against HSE06": {"on_each_member's_sign": {"agree": 4, "disagree": 0}, "on_each_pair's_order": {"agree": 5, "disagree": 0, "too_close_to_tell": 1}, "mean_difference": 0.0775, "mean_absolute_difference_as_percent_of_the_mean_size": 28.4, "mean_absolute_difference_in_changes_between_members_as_percent_of_their_mean_size": 22.6}, "r²SCAN against HSE06": {"on_each_member's_sign": {"agree": 4, "disagree": 0}, "on_each_pair's_order": {"agree": 4, "disagree": 0, "too_close_to_tell": 2}, "mean_difference": -0.0125, "mean_absolute_difference_as_percent_of_the_mean_size": 8.3, "mean_absolute_difference_in_changes_between_members_as_percent_of_their_mean_size": 26.9}, "r²SCAN+rVV10 against HSE06": {"on_each_member's_sign": {"agree": 4, "disagree": 0}, "on_each_pair's_order": {"agree": 4, "disagree": 0, "too_close_to_tell": 2}, "mean_difference": -0.01, "mean_absolute_difference_as_percent_of_the_mean_size": 11.0, "mean_absolute_difference_in_changes_between_members_as_percent_of_their_mean_size": 36.6}, "RPBE against HSE06": {"on_each_member's_sign": {"agree": 3, "disagree": 0, "too_close_to_tell": 1}, "on_each_pair's_order": {"agree": 3, "disagree": 0, "too_close_to_tell": 3}, "mean_difference": -0.135, "mean_absolute_difference_as_percent_of_the_mean_size": 49.5, "mean_absolute_difference_in_changes_between_members_as_percent_of_their_mean_size": 38.7}}}, {"quantity": "the reaction energy, in eV", "methods_and_checks": ["Plane-wave PAW DFT, with waves that fade out about a cutoff of 510 eV and end at 561, the one k-point (¼, ¼, ¼) and 0.01 eV of Gaussian smearing. A learned potential proposed each route, and r²SCAN and HSE06 each relaxed its ends and its elastic band, unless a member's note says otherwise. The other hybrids are single points on HSE06's path, and the other functionals on r²SCAN's. Each member has its own lowest route, so the partner atoms can differ, as well as what the series changes. A route has a start and an end. Each is this route's own local minimum, with the reactants or the products side by side, and their lowest form can lie well under it. Against 10 measured activation energies of H₂'s reaction with dangling bonds and of the H's loss, with zero-point terms, HSE06 was 0.35 eV off on average (16% of their size). That missed our marks, but beat predicting no change between like cases. The others' mean misses were: HISS 0.36 eV (17%), r²SCAN 0.39 eV (18%). At the Si and Ge of a channel, its barriers counted from H₂ in the gas were on average 0.33 eV too low (21%), and its energies to free an H atom 0.48 eV too high (18%). Some of the measured barriers count from H₂ dissolved in the oxide, which could move that first error by 0.1 eV (6%) either way. Those are all in Si, SiGe, SiC or SiO₂, and no other material's, passivant's or step's energy was checked."], "members": [{"member": "HCl", "note": "The step is Zn–O + HCl → Zn–Cl + H–O.", "HSE06": 2.22, "HISS": 2.16, "r²SCAN": 2.21, "r²SCAN+rVV10": 2.13, "RPBE": 2.82}, {"member": "HF", "note": "The step is Zn–O + HF → Zn–F + H–O. In HSE06 the program warned that an end may lie above its minimum, which would make the barrier from it too low.", "HSE06": 1.2, "HISS": 1.09, "r²SCAN": 1.07, "r²SCAN+rVV10": 1.02, "RPBE": 1.58}, {"member": "H₂", "note": "The step is Zn–O + H₂ → Zn–H + H–O. In HSE06 no part of the molecule ends on the bond's own Zn56. The two paths differ in whether Zn56–H246 changes, so some of the functionals' spread may come from that.", "HSE06": 2.06, "HISS": 2.04, "r²SCAN": 2.12, "r²SCAN+rVV10": 2.1, "RPBE": 2.41}, {"member": "H₂O", "note": "The step is Zn–O + H₂O → Zn–OH + H–O. In HSE06 and r²SCAN no part of the molecule ends on the bond's own Zn56. The two paths differ in whether Zn56–O105 changes, so some of the functionals' spread may come from that.", "HSE06": 1.83, "HISS": 1.76, "r²SCAN": 1.72, "r²SCAN+rVV10": 1.66, "RPBE": 2.36}], "agreement": {"margin": 0.05, "all methods": {"on_each_member's_sign": {"agree": 4, "disagree": 0}, "on_each_pair's_order": {"agree": 4, "disagree": 0, "too_close_to_tell": 2}}, "HISS against HSE06": {"on_each_member's_sign": {"agree": 4, "disagree": 0}, "on_each_pair's_order": {"agree": 6, "disagree": 0}, "mean_difference": -0.065, "mean_absolute_difference_as_percent_of_the_mean_size": 3.6, "mean_absolute_difference_in_changes_between_members_as_percent_of_their_mean_size": 8.5}, "r²SCAN against HSE06": {"on_each_member's_sign": {"agree": 4, "disagree": 0}, "on_each_pair's_order": {"agree": 6, "disagree": 0}, "mean_difference": -0.0475, "mean_absolute_difference_as_percent_of_the_mean_size": 4.2, "mean_absolute_difference_in_changes_between_members_as_percent_of_their_mean_size": 20.4}, "r²SCAN+rVV10 against HSE06": {"on_each_member's_sign": {"agree": 4, "disagree": 0}, "on_each_pair's_order": {"agree": 5, "disagree": 0, "too_close_to_tell": 1}, "mean_difference": -0.1, "mean_absolute_difference_as_percent_of_the_mean_size": 6.6, "mean_absolute_difference_in_changes_between_members_as_percent_of_their_mean_size": 22.5}, "RPBE against HSE06": {"on_each_member's_sign": {"agree": 4, "disagree": 0}, "on_each_pair's_order": {"agree": 5, "disagree": 0, "too_close_to_tell": 1}, "mean_difference": 0.465, "mean_absolute_difference_as_percent_of_the_mean_size": 25.4, "mean_absolute_difference_in_changes_between_members_as_percent_of_their_mean_size": 27.4}}}, {"quantity": "the top's height over the separated reactants, with the site neutral, any molecule in the gas and any carrier at the band edge of amorphous InGaZnO₄, in eV", "methods_and_checks": ["Plane-wave PAW DFT, with waves that fade out about a cutoff of 510 eV and end at 561, the one k-point (¼, ¼, ¼) and 0.01 eV of Gaussian smearing. A learned potential proposed each route, and r²SCAN and HSE06 each relaxed its ends and its elastic band, unless a member's note says otherwise. The other hybrids are single points on HSE06's path, and the other functionals on r²SCAN's. Each member has its own lowest route, so the partner atoms can differ, as well as what the series changes. A route has a start and an end. Each is this route's own local minimum, with the reactants or the products side by side, and their lowest form can lie well under it. Against 10 measured activation energies of H₂'s reaction with dangling bonds and of the H's loss, with zero-point terms, HSE06 was 0.35 eV off on average (16% of their size). That missed our marks, but beat predicting no change between like cases. The others' mean misses were: HISS 0.36 eV (17%), r²SCAN 0.39 eV (18%). At the Si and Ge of a channel, its barriers counted from H₂ in the gas were on average 0.33 eV too low (21%), and its energies to free an H atom 0.48 eV too high (18%). Some of the measured barriers count from H₂ dissolved in the oxide, which could move that first error by 0.1 eV (6%) either way. Those are all in Si, SiGe, SiC or SiO₂, and no other material's, passivant's or step's energy was checked."], "members": [{"member": "HCl", "note": "The step is Zn–O + HCl → Zn–Cl + H–O.", "HSE06": 2.7, "HISS": 2.69, "r²SCAN": 2.49, "r²SCAN+rVV10": 2.16, "RPBE": 3.44}, {"member": "HF", "note": "The step is Zn–O + HF → Zn–F + H–O. In HSE06 the program warned that an end may lie above its minimum, which would make the barrier from it too low.", "HSE06": 1.18, "HISS": 1.1, "r²SCAN": 0.89, "r²SCAN+rVV10": 0.71, "RPBE": 1.7}, {"member": "H₂", "note": "The step is Zn–O + H₂ → Zn–H + H–O. In HSE06 no part of the molecule ends on the bond's own Zn56. The two paths differ in whether Zn56–H246 changes, so some of the functionals' spread may come from that.", "HSE06": 2.44, "HISS": 2.51, "r²SCAN": 2.39, "r²SCAN+rVV10": 2.27, "RPBE": 2.71}, {"member": "H₂O", "note": "The step is Zn–O + H₂O → Zn–OH + H–O. In HSE06 and r²SCAN no part of the molecule ends on the bond's own Zn56. The two paths differ in whether Zn56–O105 changes, so some of the functionals' spread may come from that.", "HSE06": 1.96, "HISS": 1.89, "r²SCAN": 1.66, "r²SCAN+rVV10": 1.41, "RPBE": 2.62}], "agreement": {"margin": 0.05, "all methods": {"on_each_member's_sign": {"agree": 4, "disagree": 0}, "on_each_pair's_order": {"agree": 5, "disagree": 1}}, "HISS against HSE06": {"on_each_member's_sign": {"agree": 4, "disagree": 0}, "on_each_pair's_order": {"agree": 6, "disagree": 0}, "mean_difference": -0.0225, "mean_absolute_difference_as_percent_of_the_mean_size": 2.8, "mean_absolute_difference_in_changes_between_members_as_percent_of_their_mean_size": 10.1}, "r²SCAN against HSE06": {"on_each_member's_sign": {"agree": 4, "disagree": 0}, "on_each_pair's_order": {"agree": 6, "disagree": 0}, "mean_difference": -0.212, "mean_absolute_difference_as_percent_of_the_mean_size": 10.3, "mean_absolute_difference_in_changes_between_members_as_percent_of_their_mean_size": 16.5}, "r²SCAN+rVV10 against HSE06": {"on_each_member's_sign": {"agree": 4, "disagree": 0}, "on_each_pair's_order": {"agree": 5, "disagree": 1}, "mean_difference": -0.432, "mean_absolute_difference_as_percent_of_the_mean_size": 20.9, "mean_absolute_difference_in_changes_between_members_as_percent_of_their_mean_size": 24.0}, "RPBE against HSE06": {"on_each_member's_sign": {"agree": 4, "disagree": 0}, "on_each_pair's_order": {"agree": 6, "disagree": 0}, "mean_difference": 0.547, "mean_absolute_difference_as_percent_of_the_mean_size": 26.4, "mean_absolute_difference_in_changes_between_members_as_percent_of_their_mean_size": 30.8}}}]}